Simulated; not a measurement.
{"formula": "LiAlB2O5", "space_group": "C2/c", "property": "effective masses", "method": {"name": "r²SCAN without spin–orbit coupling or phonons, as the bare bands' conductivity masses, averaged over each edge's carriers at 300 K", "program": "The DFT code and BoltzTraP2 26.3.1", "known_error": "We have no test on bands as narrow as its holes', whose masses depend strongly on the functional, and whose real carriers often hop as small polarons, while in our tests the electrons' masses of 12 semiconductors were 8% off HSE06's."}, "notes": ["A carrier's mass is the harmonic mean over directions.", "The distance to the next band is the least at one k-point, among the states within 0.1 eV of the edge.", "Coordinates of k are in the reciprocal axes of the conventional cell.", "The remaining notes are on the crystal's structure and ground state.", "The gap in r²SCAN is typically 20 to 30% too narrow, by our tests."], "values": {"electron_mass_mₑ": 0.59, "electron_masses_by_direction_mₑ": {"at 3° from a": 0.56, "along b": 0.57, "at 3° from the normal to the ab plane": 0.66}, "electron_density_of_states_mass_mₑ": 0.59, "effective_density_of_conduction_states_at_300_K_per_cm3": 1.1e+19, "conduction_bottom_at": "Γ", "distance_to_the_next_conduction_band_eV": 1.68, "hole_mass_mₑ": 6.5, "hole_masses_by_direction_mₑ": {"normal to the ab plane": 4.1, "along b": 7.2, "along a": 12}, "hole_density_of_states_mass_mₑ": 10, "effective_density_of_valence_states_at_300_K_per_cm3": 7.9e+20, "valence_top_at": "near k = (0.45, 0, −0.15)", "distance_to_the_next_valence_band_eV": 0.0}, "structure": {"cell": {"a": 9.903, "b": 10.067, "c": 9.334, "beta": 120.03}, "sites": [["Li", "4e", 0, 0.1201, 0.25], ["Li", "4e", 0, 0.6634, 0.25], ["Al", "8f", 0.1956, 0.3472, 0.1515], ["B", "8f", 0.0671, 0.1695, 0.5274], ["B", "8f", 0.2316, 0.4923, 0.9056], ["O", "8f", 0.0576, 0.2219, 0.1085], ["O", "8f", 0.1194, 0.2051, 0.686], ["O", "8f", 0.1409, 0.0707, 0.4827], ["O", "8f", 0.1569, 0.4832, 0.242], ["O", "8f", 0.1863, 0.3905, 0.9669]], "relaxed_in": "r²SCAN", "starting_structure": "a calculated one from the Materials Project"}, "ground_state": {"method": "r²SCAN", "program": "dft", "energy_above_hull_meV_per_atom": 18, "magnetic_order": "none"}, "run_times": {"this_property": ["r²SCAN single point with band energies, 5 runs (36 atoms, 32 k-points): from 17 s (bands at 44 k-points) to 41 s (bands at 320 k-points) on 16 vCPUs (AMD EPYC), summing to 2.6 min.", "r²SCAN single point with band energies (36 atoms, 32 k-points, bands at 1 k-point): 14 s on 4 vCPUs (AMD EPYC).", "BoltzTraP2, band interpolation and Boltzmann transport (36 atoms, 9 bands, 544 irreducible k-points): 7 s on 4 vCPUs (Intel Xeon).", "Together these used 44 vCPU-minutes."]}}